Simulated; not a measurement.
{"material": "amorphous Si₂₀In₁₃Te₆₇", "nominal_atomic_percent": {"In": 13.0, "Si": 20.0, "Te": 67.0}, "how_its_cells_were_made": "A learned potential (a NEP) cooled 6 melts of about 100 atoms (starting temperature 1200 K) at 0.7 K/ps, under 0.3 GPa, and another, PET-MAD, annealed them. VASP, in r²SCAN+rVV10 without spin, then relaxed each glass's atoms and volume at 0 K. The melts were cooled under a load, which was chosen to bring six trial glasses near their measured densities. So fast a quench leaves more disorder than a real glass has, and the composition may really crystallise or unmix.", "cell": "Number 4 of 6. One cell's values scatter about the glass's.", "atoms_in_the_cell": {"In": 14, "Si": 20, "Te": 68}, "structure": {"method": "A learned potential's quench, last relaxed in r²SCAN+rVV10 by our DFT code.", "cubic_cell_side_angstrom": 15.371, "positions_angstrom": {"In": [[5.26, 3.65, 7.6], [3.31, 3.3, 11.4], [6.54, 3.17, 3.39], [12.6, 4.26, 1.63], [10.07, 8.77, 12.49], [0.93, 15.13, 14.32], [3.86, 10.53, 2.07], [11.66, 10.45, 1.45], [5.45, 6.82, 1.71], [1.45, 5.32, 7.9], [7.32, 9.39, 14.9], [13.03, 6.57, 8.51], [6.7, 6.74, 10.58], [3.16, 4.31, 4.55]], "Si": [[4.66, 14.12, 14.47], [13.05, 1.13, 14.32], [0.94, 9.43, 9.73], [0.72, 12.61, 8.05], [14.67, 2.53, 13.24], [9.84, 7.94, 8.81], [12.47, 13.44, 9.12], [10.77, 0.57, 11.25], [13.05, 5.85, 13.86], [10.19, 13.91, 8.76], [14.33, 4.67, 5.28], [3.79, 12.41, 5.64], [6.89, 13.37, 7.32], [7.26, 0.63, 0.18], [6.43, 12.64, 14.61], [9.26, 0.65, 8.14], [13.97, 13.38, 7.34], [13.11, 13.35, 3.76], [0.77, 3.67, 14.62], [14.92, 10.83, 11.01]], "Te": [[8.23, 7.62, 1.89], [12.52, 11.18, 10.32], [13.96, 4.02, 7.71], [12.03, 4.66, 4.32], [10.92, 5.52, 15.09], [0.65, 10.18, 7.35], [6.04, 3.93, 10.27], [9.91, 11.62, 3.31], [7.63, 7.11, 7.93], [14.86, 5.64, 0.37], [9.44, 13.8, 11.2], [2.52, 12.85, 14.46], [9.23, 12.49, 6.94], [3.95, 6.06, 6.63], [9.82, 2.43, 9.83], [1.02, 1.27, 11.87], [4.65, 8.43, 3.93], [12.94, 11.75, 5.69], [13.55, 4.31, 11.89], [0.03, 6.95, 5.7], [12.9, 1.53, 1.41], [3.14, 9.75, 10.93], [5.52, 11.92, 8.87], [2.5, 2.75, 8.69], [1.05, 12.83, 10.59], [13.06, 8.18, 2.21], [6.91, 1.66, 13.18], [4.74, 7.87, 14.59], [4.81, 3.53, 13.8], [4.83, 1.98, 5.3], [2.55, 14.09, 7.08], [5.97, 13.51, 4.97], [10.74, 1.67, 13.51], [11.5, 8.26, 6.94], [15.3, 9.78, 2.75], [1.62, 1.85, 0.74], [8.03, 6.86, 13.1], [9.46, 1.54, 5.82], [3.93, 7.1, 10.54], [10.87, 14.17, 2.95], [14.91, 15.04, 4.14], [8.17, 5.19, 4.44], [5.0, 0.18, 1.13], [4.3, 4.32, 1.94], [0.6, 3.21, 4.13], [2.22, 5.24, 13.29], [14.81, 9.96, 13.42], [6.44, 11.45, 1.49], [6.55, 11.11, 12.68], [13.12, 0.17, 10.34], [6.8, 0.17, 8.6], [0.21, 6.99, 9.92], [10.89, 6.16, 10.35], [2.34, 12.29, 3.59], [8.59, 13.96, 14.93], [14.01, 12.17, 1.67], [7.44, 9.1, 4.11], [4.6, 10.3, 6.88], [5.13, 15.15, 12.18], [13.67, 14.12, 14.02], [8.49, 2.25, 1.6], [13.88, 0.39, 6.6], [2.38, 8.83, 0.43], [9.04, 9.91, 10.16], [1.6, 7.26, 3.39], [12.94, 8.07, 12.37], [8.42, 4.0, 6.9], [10.05, 10.69, 14.52]]}}, "density": {"method": "The volume that VASP's r²SCAN+rVV10 gave after the learned potential's quench.", "known_error": "It was about 4% under the measured density in 32 chalcogenide glasses and films.", "g_per_cm3": 4.96}, "thermal_conductivity": {"method": "Calculated by the harmonic theory of Allen and Feldman, in r²SCAN+rVV10 without spin, by our plane-wave PAW DFT code. That relaxed the cell's atoms again at its volume, to 0.003 eV/Å, and found its force constants by perturbation theory, at 300 eV and Γ. They were interpolated to 4×4×4 wavevectors, with the long-ranged forces of the Born charges. A mode's diffusivity sums its couplings to the others by the heat flux, and we gave that sum's delta function a Gaussian's standard deviation of 0.31 meV, which is four spacings of the lower half of the modes. The modes have Bose–Einstein statistics, and the structure is frozen at every temperature. Anharmonicity, the long free paths of sound waves, any electrons' heat and a film's interfaces are left out.", "known_error": "It usually reads low, and it failed its check on changes. For about 35 chalcogenide glasses and films at room temperature, it gave a median of about 0.75 of the measured value, and 0.6 to 1.15 for eight in ten. Most bulk selenides read about 0.7, as did Ge₂Sb₂Te₅, the best-measured film, while one laboratory's films and two Te-rich glasses mostly read high. It followed the changes among bulk Ge–Ga–Se glasses, but among like tellurides it did worse than assuming none. Other temperatures are unchecked, and many such glasses soften or crystallise below 600 K.", "at_300_k_w_per_m_k": 0.106, "along_x_y_and_z_at_300_k_w_per_m_k": [0.118, 0.0956, 0.104], "by_temperature_w_per_m_k": {"100 K": 0.0981, "150 K": 0.102, "200 K": 0.104, "250 K": 0.105, "300 K": 0.106, "400 K": 0.107, "500 K": 0.107, "600 K": 0.107}}, "dielectric_response": {"method": "Perturbation theory in r²SCAN+rVV10 by our DFT code, on one shifted k-point, with the ions' part from the harmonic modes at Γ. One soft mode can dominate that part in a cell.", "known_error": "These weren't checked against measurements, and defect levels in a quenched cell's gap can inflate them. In 99 chalcogenide cells the electronic constant was a median 6% above that of a method in VASP, and the static one 9%. In this cell, the program warned that the k-points may be too few for this response.", "electronic_dielectric_constant": 9.93, "static_dielectric_constant": 15.3, "mean_born_charges_e": {"In": 2.77, "Si": 1.63, "Te": -1.05}}, "run_times": ["r²SCAN+rVV10 relaxation, perturbation theory with a field and Allen–Feldman sums in our DFT code (102 atoms): 2,529 s on 16 vCPUs (AMD EPYC)."]}